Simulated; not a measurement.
{"formula": "RbZnAuSe2", "space_group": "Cmme", "property": "spin–orbit splittings at the band edges", "method": {"name": "r²SCAN with spin–orbit coupling", "program": "dft", "known_error": "In our tests on 11 semiconductors with no atom heavier than tellurium, r²SCAN's split-off energies were typically 5% under the measured ones (in Carrier and Wei, arXiv:cond-mat/0403409), while its gaps are usually too narrow, and its spin splittings have had only one test against measurement (Sakano et al., arXiv:1205.3005)."}, "notes": ["The bands, and so the gap, were made self-consistent with spin–orbit coupling, with no atom moved.", "The crystal has an inversion, which with time reversal keeps every level twofold, so no band's spins are split.", "The remaining notes are on the crystal's structure and ground state.", "The gap in r²SCAN+rVV10 is typically 20 to 30% too narrow, by our tests."], "values": {"r²SCAN_gap_without_the_coupling_eV": 1.94, "r²SCAN_gap_with_the_coupling_eV": 1.86, "valence_top_at": "Γ", "conduction_bottom_at": "Γ", "valence_spin_splitting_meV": 0, "valence_spin_splitting_coefficient_α_eV_Å": 0, "conduction_spin_splitting_meV": 0, "conduction_spin_splitting_coefficient_α_eV_Å": 0}, "structure": {"cell": {"a": 6.135, "b": 13.395, "c": 6.544}, "sites": [["Rb", "4g", 0, 0.25, 0.2673], ["Zn", "4a", 0.25, 0, 0], ["Au", "4d", 0, 0, 0.5], ["Se", "8m", 0, 0.1084, 0.7991]], "relaxed_in": "r²SCAN+rVV10", "starting_structure": "a calculated one, made by putting other elements into a structure from the Materials Project or the Crystallography Open Database and relaxing it with the learned potential PET-OMat"}, "ground_state": {"method": "r²SCAN+rVV10", "program": "dft", "energy_above_hull_meV_per_atom": 9, "magnetic_order": "none"}, "notes_on_the_results": {"notes": ["Without the coupling, neither edge is a threefold level that lies clear of the other bands, so no split-off energy is given."]}, "run_times": {"this_property": ["r²SCAN single point, 2 runs (10 atoms): 10 s (36 k-points) and 26 s (144 k-points) on 4 vCPUs (Intel Xeon).", "r²SCAN single point with band energies, 2 runs (10 atoms, 36 k-points): 18 s (bands at 19 k-points) and 35 s (bands at 63 k-points) on 4 vCPUs (Intel Xeon).", "r²SCAN+SOC single point with band energies (10 atoms, 36 k-points, with a search for the band edges over many further k-points): 13 s on 16 vCPUs (Intel Xeon).", "Together these used 9.4 vCPU-minutes."]}}